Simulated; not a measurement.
{"step": "H in the O vacancy → the vacancy + H on a nearby anion, in a cell of charge +1", "site": "a vacancy of O", "place": "1.1 Å into the amorphous Al₂O₃ from interface 1, SnO(001) under amorphous Al₂O₃", "stack": "amorphous Al₂O₃ on SnO(001)", "series": ["the reactions of one O vacancy (at O179, a vacancy of O) in a stack of amorphous Al₂O₃ on SnO(001), by the reagent", "the step H in the O vacancy → the vacancy + H on a nearby anion, in a cell of charge +1, at the O vacancy of amorphous Al₂O₃ in a stack of amorphous Al₂O₃ on SnO(001), by its depth at interface 1, SnO(001) under amorphous Al₂O₃"], "model": "The clean cell has 221 atoms and is 10.7 × 10.7 Å in the plane. It repeats 15 Å of SnO and 13 Å of amorphous Al₂O₃, with no vacuum. The periodic stack has 15 Å of SnO(001), at its own lattice, and 13 Å of amorphous Al₂O₃, with two abrupt interfaces and no hydrogen. The glass was melted and quenched between the crystal's faces, with springs to keep the crystal whole, on the learned potential NEP89, and then annealed on the learned potential PET-MAD, while a restraint kept the layers from polarising along the normal. This one was chosen from 8 that r²SCAN+rVV10 relaxed, by their energies, gaps, built-in fields and odd coordinations. r²SCAN+rVV10 aged it by keeping whichever of 350 local disturbances lowered it, and relaxed its atoms and its period. Every Sn keeps its four O neighbours, and the outer ones' lone pairs face the glass. Three of those bond to Al, at 2.65 to 2.96 Å, and no other bond crosses. The disorder of so small a cell leaves a built-in field of about 0.2 V/nm in the SnO, in r²SCAN+rVV10. It is one model of many possible local structures.", "method": "Plane-wave PAW DFT in our DFT code, with waves that fade out about a cutoff of 510 eV and end at 561, the one k-point (¼, ¼, ¼) and 0.01 eV of Gaussian smearing. A model of springs sketched routes for this step, with its possible partners and the sides from which they meet. A learned potential followed those, and proposed 4 routes. The meta-GGA r²SCAN took a single point at each one's top, and relaxed the ends of the lowest 3, with all atoms free in a fixed lattice. It ran a climbing-image nudged elastic band of five inner images on 2 of them, and the one with about the lowest top is given, with a preference for the named bonds and for low ends. The screened hybrid HSE06 then relaxed that route's ends and band again. The values in the double range-separated hybrid HISS are single points on HSE06's structures. In this stack r²SCAN has rVV10 and HSE06 has D3(BJ), and the others have no dispersion. A charge's periodic images are removed by this study's own solution of Komsa and Pasquarello's model for layered dielectrics. A band edge is the bulk's in the same functional, lined up by the potential in its layer. Every functional's start, top and end were solved with a search for lower electronic states. This is one step at one site of one model, and another mechanism can be lower. The energies have no vibrations, tunnelling or temperature.", "known_errors": "Against 10 measured activation energies of H₂'s reaction with dangling bonds and of the H's loss, with zero-point terms, HSE06 was 0.35 eV off on average (16% of their size). That missed our marks, but beat predicting no change between like cases. The others' mean misses were: HISS 0.36 eV (17%), r²SCAN 0.39 eV (18%). At the Si and Ge of a channel, its barriers counted from H₂ in the gas were on average 0.33 eV too low (21%), and its energies to free an H atom 0.48 eV too high (18%). Some of the measured barriers count from H₂ dissolved in the oxide, which could move that first error by 0.1 eV (6%) either way. Those are all in Si, SiGe, SiC or SiO₂, and no other material's, passivant's or step's energy was checked. In 162 cases drawn at random, a wider search from another seed found a top over 0.1 eV lower in r²SCAN for 11, by up to 1.05 eV (65% of its barrier). In 124 cases, VASP's r²SCAN barrier on the same structures differed by 0.01 eV on average (0.9%).", "conventions": "The reaction energy is the end's less the start's. Each is this route's own local minimum, with the reactants or the products side by side, and their lowest form can lie well under it. Atoms keep their numbers in the clean stack, but for added ones and the site's own H, which follow those, and z runs across the layers. Each near atom is given in one periodic image, so a bond may cross the cell's edge. An IAO charge is an atom's charge in our DFT code's intrinsic atomic orbitals. This thin cell's gap is wider than the bulk's, so it can hold a carrier on atoms that it would leave in a thick layer.", "bonds_in_HSE06": {"broken": ["Al131–H222", "Al136–O160", "Al136–H222"], "formed": ["O209–H222"]}, "barrier_eV": {"HSE06": 2.06, "HISS": 2.28, "r²SCAN": 2.13}, "reverse_barrier_eV": {"HSE06": 1.58, "HISS": 1.69, "r²SCAN": 1.46}, "reaction_energy_eV": {"HSE06": 0.48, "HISS": 0.59, "r²SCAN": 0.67}, "agreement_of_the_functionals": {"spread_of_the_barrier": "0.22 eV, or 11% of HSE06's barrier", "all_give_the_reaction_energy_one_sign": true}, "paths": {"HSE06": {"distance_along_it_angstrom": [0.0, 0.96, 2.0, 2.99, 4.02, 5.32, 6.37], "uncorrected_energy_eV": [0.0, 0.0, 0.31, 2.06, 0.91, 0.6, 0.44], "lengths_angstrom": {"Al131–H222": [1.74, 1.78, 1.79, 1.76, 2.23, 2.43, 2.5], "Al136–O160": [2.07, 2.68, 2.8, 2.83, 2.85, 2.84, 2.84], "Al136–H222": [1.69, 1.67, 1.63, 2.12, 3.09, 4.1, 4.63], "O209–H222": [2.82, 2.8, 2.43, 1.36, 0.97, 0.97, 0.97]}}, "r²SCAN": {"distance_along_it_angstrom": [0.0, 0.86, 2.04, 3.02, 4.14, 5.29, 6.42], "uncorrected_energy_eV": [0.0, 0.03, 0.39, 2.14, 1.1, 0.81, 0.63], "lengths_angstrom": {"Al131–H222": [1.73, 1.75, 1.78, 1.75, 2.25, 2.41, 2.5], "Al136–O160": [2.03, 2.5, 2.79, 2.82, 2.84, 2.85, 2.83], "Al136–H222": [1.7, 1.67, 1.63, 2.15, 3.21, 4.09, 4.67], "O209–H222": [2.84, 2.81, 2.41, 1.36, 0.98, 0.97, 0.97]}}}, "hydrogen's_vibrations_in_r²SCAN": {"moving_atoms_with_all_others_held": ["H222"], "harmonic_modes_per_cm": {"start": [750, 1273, 1604], "top": ["1375i", 866, 1623], "end": [367, 1001, 3543]}, "zero_point_energy_to_add_eV": {"barrier": {"H": -0.071, "D": -0.05}, "reverse_barrier": {"H": -0.15, "D": -0.106}, "reaction_energy": {"H": 0.08, "D": 0.056}}}, "rates": {"about": "Estimates as (kT/h) exp(−barrier/kT), with any zero-point term above, and with no entropy or tunnelling. They are for atoms that already lie as at that end, so the supply of a reactant isn't in them. A barrier under 0.15 eV has none, nor has a path with no top between its ends, or an end that is held or that lies over a dip. The isotope ratio is from the harmonic partition functions of the modes above. An error of 0.1 eV is a factor of 18 at 125 °C, and of 6 at 400 °C.", "forward at 125 °C": {"log10_per_second": {"HSE06": -12.3, "HISS": -15.0, "r²SCAN": -13.1}, "spread_in_decades": 2.7, "rate_over_that_with_D_for_every_moving_H": 1.9}, "forward at 400 °C": {"log10_per_second": {"HSE06": -1.7, "HISS": -3.4, "r²SCAN": -2.3}, "spread_in_decades": 1.7, "rate_over_that_with_D_for_every_moving_H": 1.6}, "reverse at 125 °C": {"log10_per_second": {"HSE06": -5.2, "HISS": -6.6, "r²SCAN": -3.7}, "spread_in_decades": 2.9, "rate_over_that_with_D_for_every_moving_H": 4.2}, "reverse at 400 °C": {"log10_per_second": {"HSE06": 2.4, "HISS": 1.6, "r²SCAN": 3.3}, "spread_in_decades": 1.7, "rate_over_that_with_D_for_every_moving_H": 2.5}}, "electrons_in_HSE06": {"gap of SnO, eV": 0.24, "start": {"iao_charges": {"H222": -0.24, "Al136": 1.25, "Al131": 1.28, "O209": -0.94}}, "top": {"iao_charges": {"H222": 0.18, "Al136": 0.9, "Al131": 1.18, "O209": -0.88}}, "end": {"iao_charges": {"H222": 0.41, "Al136": 0.89, "Al131": 0.96, "O209": -0.79}, "localised orbitals over the valence edge of SnO": [{"eV": -1.63, "spin": "both", "filling": 1.0, "largest_shares": {"Al136": 0.12, "Al131": 0.12, "Sn48": 0.06, "Sn46": 0.03}}]}}, "ends_in_HSE06": {"start": [{"atom": "H222", "bonds_angstrom": {"Al136": 1.693, "Al131": 1.736}, "bond_angles_degrees": [113.3]}, {"atom": "Al136", "bonds_angstrom": {"H222": 1.693, "O199": 1.749, "O178": 1.767, "O160": 2.065, "O215": 2.095}}, {"atom": "Al131", "bonds_angstrom": {"O209": 1.664, "H222": 1.736, "O189": 1.792, "O216": 1.83}, "bond_angles_degrees": [94.0, 102.3, 109.9, 111.5, 112.2, 122.9]}, {"atom": "O209", "bonds_angstrom": {"Al131": 1.664, "Al130": 1.734}, "bond_angles_degrees": [139.4]}], "end": [{"atom": "H222", "bonds_angstrom": {"O209": 0.967}}, {"atom": "Al136", "bonds_angstrom": {"O199": 1.771, "O178": 1.846, "O215": 1.919, "Al131": 2.596}, "bond_angles_degrees": [84.1, 94.1, 97.3, 99.2, 123.1, 146.7]}, {"atom": "Al131", "bonds_angstrom": {"O189": 1.782, "O209": 1.865, "O216": 1.922, "Al136": 2.596}, "bond_angles_degrees": [79.9, 92.4, 106.6, 106.6, 122.7, 130.1]}, {"atom": "O209", "bonds_angstrom": {"H222": 0.967, "Al131": 1.865, "Al130": 1.877}, "bond_angles_degrees": [106.6, 120.4, 132.9]}]}, "near_atoms_in_HSE06_angstrom": {"start": {"H222": [0.61, -0.96, -0.15], "O209": [0.94, 1.73, 0.63], "Al131": [1.35, 0.15, 0.96], "Al136": [-0.31, -2.16, 0.62], "O189": [0.24, -0.26, 2.31], "Al130": [-0.28, 2.9, 1.07], "O215": [-2.26, -1.55, 0.14], "O196": [-1.94, 2.59, 0.65], "Sn48": [-0.71, 0.18, -3.01], "O178": [-0.97, -2.69, 2.17], "O160": [1.4, -2.68, 1.66], "O216": [3.06, -0.37, 1.32], "O199": [-0.82, -3.49, -0.39], "Al142": [-1.12, -1.24, 3.36], "Al99": [0.31, 1.13, 3.44], "O203": [-0.29, 2.75, 2.96], "O174": [0.11, 4.51, 0.61], "Al121": [2.89, -1.91, 2.24], "Sn46": [2.1, -2.51, -3.0], "Sn44": [2.01, 2.89, -2.98], "O184": [1.96, 1.46, 4.01], "Al145": [4.81, 0.4, 1.53], "O156": [4.17, 2.11, 2.05], "O167": [3.07, -1.46, 3.98], "O200": [3.33, 4.87, 1.04]}, "top, those over 0.1 Å from the start": {"H222": [0.0, 0.0, 0.0], "O209": [0.64, 1.14, 0.37], "Al131": [1.32, -0.36, 1.1], "Al136": [-0.74, -1.96, 0.32], "O189": [0.33, -0.24, 2.53], "Al130": [-0.33, 2.6, 0.89], "O215": [-2.53, -1.61, 0.03], "O196": [-2.01, 2.25, 0.65], "O178": [-0.88, -2.6, 2.04], "O160": [1.63, -2.44, 1.8], "O216": [3.14, -0.37, 1.41], "O199": [-1.01, -3.51, -0.49], "Al99": [0.38, 1.17, 3.55], "O203": [-0.12, 2.73, 2.81], "O174": [-0.05, 4.18, 0.23], "Al121": [3.15, -1.87, 2.4], "Sn46": [2.0, -2.51, -3.04], "O184": [2.01, 1.5, 4.13], "O167": [3.21, -1.41, 4.11], "O200": [3.31, 4.86, 1.14]}, "end, those over 0.1 Å from the start": {"H222": [1.5, 2.13, -0.07], "O209": [0.93, 1.64, 0.53], "Al131": [1.2, -0.17, 0.85], "Al136": [-0.6, -1.98, 0.34], "O189": [0.27, -0.12, 2.37], "Al130": [-0.4, 2.85, 1.09], "O215": [-2.45, -1.56, 0.04], "O196": [-2.0, 2.37, 0.72], "O178": [-0.88, -2.6, 2.05], "O160": [1.67, -2.81, 1.83], "O199": [-0.99, -3.48, -0.51], "Al142": [-1.07, -1.17, 3.29], "Al99": [0.38, 1.18, 3.53], "O203": [-0.19, 2.79, 2.92], "O174": [-0.01, 4.34, 0.34], "Al121": [3.02, -1.88, 2.34], "Sn46": [2.02, -2.57, -3.02], "Sn44": [1.97, 2.81, -3.05], "O184": [2.0, 1.51, 4.1], "O167": [3.14, -1.4, 4.07], "O200": [3.26, 4.89, 1.12]}}, "other_routes_in_r²SCAN": ["Its top lies 0.27 eV over the given one's."], "run_times": ["r²SCAN relaxation in our DFT code (221 atoms): 80 s on 16 vCPUs (AMD EPYC).", "r²SCAN single point with a search for lower states in our DFT code, 4 runs (221 atoms): 106 to 293 s each on 16 vCPUs (AMD EPYC, Intel Xeon).", "sketches of the reaction's routes from a model of springs: 3 s on 2 vCPUs (Intel Xeon).", "searches for saddles and their ends with a learned potential, and not DFT (221 atoms): 57 s on one shared H100.", "r²SCAN single point in our DFT code, 4 runs (221 atoms): 54 to 103 s each on 16 vCPUs (AMD EPYC 9755, Intel Xeon 6975P-C).", "r²SCAN relaxation of a reaction's end in our DFT code, 6 runs (221 atoms): 170 to 303 s each on 16 vCPUs (AMD EPYC, Intel Xeon).", "r²SCAN elastic band in our DFT code, 2 runs (221 atoms): 719 to 1,254 s each on 16 vCPUs (AMD EPYC, Intel Xeon).", "HSE06 relaxation in our DFT code (221 atoms): 338 s on 16 vCPUs (AMD EPYC).", "HSE06 single point with a search for lower states in our DFT code (221 atoms): 36 s on one H200.", "HSE06 relaxation of a reaction's end in our DFT code, 2 runs (221 atoms): 1,237 to 1,598 s each on 16 vCPUs (Intel Xeon).", "HSE06 elastic band in our DFT code (221 atoms): 103 s on one H100.", "HSE06 single point with a search for lower states in our DFT code, 3 runs (221 atoms): 35 s each on one H100.", "HISS single point with a search for lower states in our DFT code, 2 runs (221 atoms): 1,139 to 1,325 s each on 32 vCPUs (AMD EPYC, Intel Xeon).", "HISS single point with a search for lower states in our DFT code (221 atoms): 60 s on one H200.", "HISS single point with a search for lower states in our DFT code (221 atoms): 51 s on one H100.", "r²SCAN displacements of hydrogen in our DFT code, 3 runs (221 atoms): 154 to 332 s each on 16 vCPUs (AMD EPYC, AMD EPYC 9755, Intel Xeon 6975P-C)."]}